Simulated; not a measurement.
{"formula": "LiHC2O2", "space_group": "P-1", "property": "Bader charges", "method": {"name": "r²SCAN, with Bader's analysis of the density", "program": "our DFT code", "known_error": "In our tests on over 100 crystals, our DFT code's and VASP's mean charges of an element differed by 0.01 e in the median, and by about 0.3 e at most, in perchlorates, where our DFT code's match a calculation with all the electrons."}, "notes": ["Sites are numbered by element in the order of the structure's list, and are given only where an element's atoms differ by 0.05 e or more.", "A Bader charge is not an oxidation state: in a salt it's usually smaller, and in an alloy it also counts how the atoms share the space.", "Our own script averages the atoms' charges, and gives any maximum of the density on a bond between two like atoms of a non-metal or metalloid to those atoms.", "The remaining notes are on the crystal's structure and ground state.", "The gap in r²SCAN is typically 20 to 30% too narrow, by our tests."], "structure": {"cell": {"a": 3.329, "b": 4.932, "c": 7.445, "alpha": 77.04, "beta": 86.69, "gamma": 78.76}, "sites": [["Li", "2i", 0.0504, 0.3222, 0.3779], ["H", "2i", 0.3568, 0.3225, 0.9499], ["C", "2i", 0.3, 0.0619, 0.7527], ["C", "2i", 0.4175, 0.1058, 0.9323], ["O", "2i", 0.0968, 0.2726, 0.6457], ["O", "2i", 0.3971, 0.8182, 0.7165]], "relaxed_in": "r²SCAN", "starting_structure": "a measured one from the Crystallography Open Database"}, "values": {"mean_charges_e": {"Li": 0.91, "H": 0.09, "C": 0.85, "O": -1.34}, "charges_of_unlike_sites_e": {"C1": 1.73, "C2": -0.04}, "mean_basin_volumes_Å3": {"Li": 3.2, "H": 6.5, "C": 7.3, "O": 17.0}}, "ground_state": {"method": "r²SCAN", "program": "our DFT code", "energy_above_hull_meV_per_atom": 159, "magnetic_order": "none"}, "run_times": {"this_property": ["Our DFT code, r²SCAN single point with Bader charges (12 atoms, 336 k-points): 8 s on 16 vCPUs (AMD EPYC)."]}}